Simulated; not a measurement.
{"formula": "VPt6Al", "space_group": "P4/mmm", "property": "magnetic moments under pressure", "method": {"name": "r²SCAN, from cells of slightly less and more volume with the shape and atoms relaxed, at 0 K", "program": "dft", "known_error": "In our tests of r²SCAN on three strongly magnetic metals, the net moment's fall with pressure was within 12% of the measured one in two of them, but three times too small in YFe₂, and in 29 crystals whose d ln m/d ln V was 1 or more, another meta-GGA found no magnetic order in half, and typically differed by a factor of two in the rest."}, "notes": ["The values leave out spin–orbit coupling.", "The remaining notes are on the crystal's structure and ground state.", "r²SCAN can give a metal moments that are too large, or that the real one lacks, and can choose the wrong order."], "values": {"log_moment_slope_with_log_volume": 1.63, "hydrostatic_bulk_modulus_GPa": 252}, "structure": {"cell": {"a": 3.891, "c": 7.789}, "sites": [["V", "1a", 0, 0, 0], ["Pt", "1c", 0.5, 0.5, 0], ["Pt", "1d", 0.5, 0.5, 0.5], ["Pt", "4i", 0, 0.5, 0.2476], ["Al", "1b", 0, 0, 0.5]], "relaxed_in": "r²SCAN", "starting_structure": "a calculated one from the Alexandria database"}, "ground_state": {"method": "r²SCAN", "program": "dft", "energy_above_hull_meV_per_atom": 0, "magnetic_order": "antiferromagnetic"}, "notes_on_the_results": {"notes": ["With 2% less and more volume (steps of 0.02 in ln V), and the shape and atoms relaxed, in the same magnetic order, the pressure changes by +5.30 and −4.77 GPa, which is a bulk modulus of 252 GPa. Each 1% of volume changes a by 0.33% and c by 0.33%.", "The integral of the spin density's size, which is 0.23 μB per atom, changes by −3.18% when squeezed and by +3.33% when stretched, so d ln m/d ln V is 1.63."]}, "run_times": {"this_property": ["r²SCAN relaxation in a fixed cell, 5 runs (16 atoms, 392 k-points, spin-polarised): from 24 s (1 step) to 45 s (3 steps) on 16 vCPUs (AMD EPYC), summing to 2.7 min."]}}